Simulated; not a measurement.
{"molecule": "NbCl5(C2H4)", "what": "How pentachloro(ethylene)niobium ionises, takes up an electron and breaks into ions, in the gas", "formula": "C2H4Cl5Nb", "ligands": {"C2H4": "ethylene"}, "about": "Each species is calculated as one molecule in vacuum, in its lowest form found. Molecules are chosen to fill series, and some have never been made.", "series": ["The ions of MCl5(C2H4), in the gas", "The ions of NbCl5L (L neutral), in the gas", "Ions by the loss of Cl from MCl5(C2H4), in the gas", "Ions by the loss of Cl from NbCl5L (L neutral), in the gas", "Ions by the loss of C2H4 from MCl5(C2H4), in the gas", "Ions by the loss of L from NbCl5L (L neutral), in the gas"], "method": {"program": "PySCF 2.15.1, with density fitting. Our own code converges most of its orbitals, by direct minimisation, moves the atoms, and does some of its sums in a faster order.", "structures": "Relaxed in ωB97X-D3(BJ) and def2-TZVP (def2-SVP on C and H past 12 atoms), with core potentials beyond Kr, and with diffuse s and p functions for an anion. Differences of its forces gave the harmonic vibrations. Hirshfeld's charges and spins rest on spherical, spin-restricted Hartree–Fock atoms in their ground configurations, with fractional fillings.", "search": "A neutral's shapes, conformers and spins were searched with the learned potential OrbMol-v2, and then with DFT. Each ion was relaxed in its likely spins, first in def2-SVP, from the neutral's structure, from forms that the potential proposed and, with up to 8 atoms, from stretched and bent ones. It's the lowest form that any start reached, even if its bonds changed. Other isomers weren't searched for, and may lie lower. For NbCl5(C2H4)⁻, a low form with other bonds that the search had passed over was then tried in ωB97M-V. Whatever its spin, such a further form is given only if, with the shared terms, it's over 0.05 eV below the first in ωB97M-V, and below it in another functional too.", "energies": "Differences of single points on those structures, with all electrons and scalar relativity (X2C), in x2c-TZVPPall with diffuse s, p and d functions (on H, x2c-TZVPall with a diffuse s). Each electronic state is the lowest found in ωB97X-D3(BJ), and the other methods start from it. Open shells are unrestricted, and so is a singlet where that was found to lower it. The main method is ωB97M-V, whose VV10 term is added after convergence, and B2GP-PLYP is a double hybrid. Each species has the spin that is lowest in ωB97M-V, unless all three other functionals put another lower. PBE0, and r²SCAN more so, tend to spread a hole or an extra electron too widely, which makes such ions too stable. An anion counts only if it holds its electron, in ωB97M-V and at its own structure, since the energy of one that doesn't depends on the basis.", "shared_terms": "Every method's value includes the same spin–orbit shift, from two-component X2C with Boettger's screening, in a split-valence basis, with 30% exact and 70% non-collinear Slater exchange, whose spin part is scaled where a transition metal's spin would otherwise change. In tests that scaling itself lowered a state by up to 0.14 eV (2% of an ionisation energy), and which states had it isn't recorded. The shift can also miss much of a degenerate level's lowering, which matters most in small radicals of heavy metals. Adiabatic values and thresholds are for 0 K, with the same unscaled zero-point energies. Vertical ones have none. An affinity is positive where the anion lies below the neutral.", "neutrals_whose_search_was_refined_in_PBE0-D3(BJ)_in_dft": ["NbCl5(C2H4)", "NbCl5", "C2H4"]}, "checks_against_measurements": ["On 24 measured vertical ionisation energies of transition metals' compounds (d⁰ and d¹⁰ halides and oxides, metallocenes and two carbonyls), ωB97M-V is off by a mean of 0.22 eV (2.3%), which passes the limit of 5% that was set beforehand, as do its trends. It had no case like this one, so this counts as unchecked.", "On 23 measured adiabatic ionisation energies of transition metals' compounds (small oxides, carbonyls, Cp compounds and three monofluorides), ωB97M-V is off by a mean of 0.22 eV (2.9%), which passes the limit of 5% that was set beforehand, as do its trends. It had no case like this one, so this counts as unchecked.", "On 36 measured adiabatic electron affinities of transition metals' compounds (mostly oxides and carbonyls, with only two halides), ωB97M-V is off by a mean of 0.20 eV (9.8%), which passes the limit of 12% that was set beforehand, as do its trends. It had no case like this one, so this counts as unchecked.", "On 14 measured vertical detachment energies (two thirds of them of metal halides' closed-shell anions), ωB97M-V is off by a mean of 0.13 eV (2.7%), but that is too few to judge. It gave no value for 1 more. Its mean signed error is -2.0%, and its largest is 0.22 eV. Its differences between related molecules are 17% off, and 5 of the 5 that are clearly not zero have the right sign. The other methods' mean errors are PBE0-D3(BJ) 11.1% on 14, r²SCAN-D4 15.0% on 14, B2GP-PLYP-D3(BJ) 5.4% on 14, CCSD(T) 1.2% on 14.", "On 16 measured thresholds of dissociative ionisation (of halomethanes, three hydrides and three carbonyls), ωB97M-V is off by a mean of 0.25 eV (2.1%), which passes the limit of 3% that was set beforehand, as do its trends. It had no case like this one, so this counts as unchecked.", "Vertical affinities and the other thresholds have no check of their own."], "check_of_the_search": "120 of these molecules, of up to 25 atoms, were drawn at random and calculated again from other starts, with twice the search. Of 63 main-group ones, 59 kept their ionisation energies and adiabatic affinity within 0.05 eV (about 0.5% of an ionisation energy), and in 1 a value changed by over 0.2 eV or only one search found the ion. Of 57 with a transition metal, 54 kept their ionisation energies and adiabatic affinity within 0.05 eV (about 0.5% of an ionisation energy), and in none a value changed by over 0.2 eV or only one search found the ion.", "check_in_a_second_code": "Psi4 1.11 repeated ωB97M-V's single points for 56 small molecules drawn at random, from its own first guess and with no search for the electronic state. Of 99 adiabatic ionisation energies and affinities, 88 agree within 0.02 eV (about 0.2% of an ionisation energy, or 1% of an affinity), and 9 differ by over 0.1 eV. In 8 of those Psi4's total energies are the higher, as they would be if it stopped in a higher state. The median difference is 0.3 meV. ", "ionisation": {"vertical_ionisation_energy": {"eV": {"ωB97M-V": 10.62, "PBE0-D3(BJ)": 10.32, "r²SCAN-D4": 9.96, "B2GP-PLYP-D3(BJ)": 10.6}, "agreement": "They agree on its sign, and span 0.66 eV (6% of ωB97M-V's).", "of_which_eV": {"spin–orbit": -0.01}}, "adiabatic_ionisation_energy": {"the_ion_is": "rearranged", "eV": {"ωB97M-V": 9.23, "PBE0-D3(BJ)": 9.01, "r²SCAN-D4": 8.95, "B2GP-PLYP-D3(BJ)": 9.24}, "agreement": "They agree on its sign, and span 0.29 eV (3% of ωB97M-V's).", "of_which_eV": {"zero-point": -0.04, "spin–orbit": 0.0}}, "the_ion's_relaxation_from_the_neutral's_structure_in_ωB97M-V_eV": -1.35, "the_orbital_that_is_emptied_in_ωB97M-V": {"percent_on": {"C 2p": 55, "Cl 3p": 41}, "rms_radius_Å": 2.3, "without_that_electron_it_is_a": "doublet"}, "notes": ["NbCl5(C2H4)⁺ has 2 stretched or broken Nb–C bonds (3.83, 3.99 Å) and 1 new Cl–C contact at a bonding distance (1.95 Å).", "A spectrum is unlikely to show the adiabatic value, since that form is so unlike the neutral, and a barrier may lie between them.", "In the search's def2-SVP, the lowest form with the neutral's bonds is a doublet 0.6 eV higher, which may not be a minimum."]}, "attachment": {"vertical_electron_affinity": {"eV": {"ωB97M-V": 2.97, "PBE0-D3(BJ)": 2.74, "r²SCAN-D4": 2.5, "B2GP-PLYP-D3(BJ)": 2.62}, "agreement": "They agree on its sign, and span 0.47 eV (16% of ωB97M-V's).", "of_which_eV": {"spin–orbit": 0.01}}, "adiabatic_electron_affinity": {"eV": {"ωB97M-V": 3.43, "PBE0-D3(BJ)": 3.16, "r²SCAN-D4": 3.02, "B2GP-PLYP-D3(BJ)": 3.06}, "agreement": "They agree on its sign, and span 0.41 eV (12% of ωB97M-V's).", "of_which_eV": {"zero-point": 0.03, "spin–orbit": 0.0}}, "anion's_vertical_detachment_energy": {"eV": {"ωB97M-V": 3.68, "PBE0-D3(BJ)": 3.41, "r²SCAN-D4": 3.17, "B2GP-PLYP-D3(BJ)": 3.27}, "agreement": "They agree on its sign, and span 0.51 eV (14% of ωB97M-V's).", "of_which_eV": {"spin–orbit": 0.0}}, "the_ion's_relaxation_from_the_neutral's_structure_in_ωB97M-V_eV": -0.45, "the_extra_electron's_orbital_in_the_relaxed_anion_in_ωB97M-V": {"percent_on": {"Nb 4d": 66, "Cl 3p": 26, "beyond the free atoms' filled and partly filled shells": 5}, "rms_radius_Å": 1.7, "without_that_electron_it_is_a": "singlet"}}, "breaking": {"a_threshold_is": "The least energy that an electron has to bring, for two parts at rest in their lowest forms. An ion can appear later than that, since no barrier or rate of breaking is calculated, and attachment happens only at the molecule's resonances, which aren't calculated either. A negative threshold means that the step gives out energy. To break a bond into neutrals or an ion pair, an electron usually has to excite the molecule first, which can take several eV more than the energy given. Only the breaks that are listed were calculated, and another, such as one within a ligand or the loss of H2 or HX, may need less.", "breaks": [{"parts": [{"species": "NbCl4(C2H4)", "name": "tetrachloro(ethylene)niobium", "spins": {"NbCl4(C2H4)": "doublet", "NbCl4(C2H4)⁺": "singlet", "NbCl4(C2H4)⁻": "singlet"}, "in_ωB97M-V_eV": {"adiabatic ionisation energy": 7.79, "adiabatic electron affinity": 2.98}}, {"species": "Cl", "name": "chlorine atom", "spins": {"Cl": "doublet", "Cl⁺": "triplet", "Cl⁻": "singlet"}, "in_ωB97M-V_eV": {"adiabatic ionisation energy": 12.99, "adiabatic electron affinity": 3.59}}], "thresholds": [{"bond dissociation energy at 0 K": "NbCl5(C2H4) → NbCl4(C2H4) + Cl", "eV": {"ωB97M-V": 2.67, "PBE0-D3(BJ)": 2.81, "r²SCAN-D4": 3.02, "B2GP-PLYP-D3(BJ)": 2.97}, "agreement": "They agree on its sign, and span 0.35 eV (13% of ωB97M-V's).", "of_which_eV": {"zero-point": -0.06, "spin–orbit": -0.04}}, {"dissociative ionisation": "e⁻ + NbCl5(C2H4) → NbCl4(C2H4)⁺ + Cl + 2 e⁻", "eV": {"ωB97M-V": 10.46, "PBE0-D3(BJ)": 10.42, "r²SCAN-D4": 10.48, "B2GP-PLYP-D3(BJ)": 10.43}, "agreement": "They agree on its sign, and span 0.06 eV (1% of ωB97M-V's).", "of_which_eV": {"zero-point": -0.03, "spin–orbit": -0.04}, "dissociation_energy_of_NbCl5(C2H4)⁺_into_these_in_ωB97M-V_eV": 1.23}, {"dissociative ionisation": "e⁻ + NbCl5(C2H4) → NbCl4(C2H4) + Cl⁺ + 2 e⁻", "eV": {"ωB97M-V": 15.66, "PBE0-D3(BJ)": 15.79, "r²SCAN-D4": 16.05, "B2GP-PLYP-D3(BJ)": 15.86}, "agreement": "They agree on its sign, and span 0.39 eV (2% of ωB97M-V's).", "of_which_eV": {"zero-point": -0.06, "spin–orbit": -0.02}, "dissociation_energy_of_NbCl5(C2H4)⁺_into_these_in_ωB97M-V_eV": 6.42}, {"dissociative attachment": "e⁻ + NbCl5(C2H4) → NbCl4(C2H4)⁻ + Cl", "eV": {"ωB97M-V": -0.3, "PBE0-D3(BJ)": -0.15, "r²SCAN-D4": 0.06, "B2GP-PLYP-D3(BJ)": -0.06}, "agreement": "They disagree on its sign, and span 0.36 eV (120% of ωB97M-V's).", "of_which_eV": {"zero-point": -0.1, "spin–orbit": -0.04}, "dissociation_energy_of_NbCl5(C2H4)⁻_into_these_in_ωB97M-V_eV": 3.13}, {"dissociative attachment": "e⁻ + NbCl5(C2H4) → NbCl4(C2H4) + Cl⁻", "eV": {"ωB97M-V": -0.91, "PBE0-D3(BJ)": -0.7, "r²SCAN-D4": -0.55, "B2GP-PLYP-D3(BJ)": -0.54}, "agreement": "They agree on its sign, and span 0.37 eV (41% of ωB97M-V's).", "of_which_eV": {"zero-point": -0.06, "spin–orbit": 0.0}, "dissociation_energy_of_NbCl5(C2H4)⁻_into_these_in_ωB97M-V_eV": 2.52}, {"ion pair": "e⁻ + NbCl5(C2H4) → NbCl4(C2H4)⁺ + Cl⁻ + e⁻", "eV": {"ωB97M-V": 6.87, "PBE0-D3(BJ)": 6.9, "r²SCAN-D4": 6.91, "B2GP-PLYP-D3(BJ)": 6.92}, "agreement": "They agree on its sign, and span 0.05 eV (1% of ωB97M-V's).", "of_which_eV": {"zero-point": -0.03, "spin–orbit": 0.0}}]}, {"parts": [{"species": "NbCl5", "name": "niobium pentachloride", "spins": {"NbCl5": "singlet", "NbCl5⁺": "doublet", "NbCl5⁻": "doublet"}, "in_ωB97M-V_eV": {"adiabatic ionisation energy": 10.2, "adiabatic electron affinity": 3.42}}, {"species": "C2H4", "name": "ethylene", "spins": {"C2H4": "singlet", "C2H4⁺": "doublet"}, "in_ωB97M-V_eV": {"adiabatic ionisation energy": 10.23}, "notes": ["No form of C2H4⁻ was found that holds its electron and lies less than 1 eV above C2H4, in ωB97X-D3(BJ) and without zero-point energy."]}], "thresholds": [{"bond dissociation energy at 0 K": "NbCl5(C2H4) → NbCl5 + C2H4", "eV": {"ωB97M-V": 0.26, "PBE0-D3(BJ)": 0.26, "r²SCAN-D4": 0.22, "B2GP-PLYP-D3(BJ)": 0.3}, "agreement": "They agree on its sign, and span 0.08 eV (31% of ωB97M-V's).", "of_which_eV": {"zero-point": -0.09, "spin–orbit": 0.0}}, {"dissociative ionisation": "e⁻ + NbCl5(C2H4) → NbCl5⁺ + C2H4 + 2 e⁻", "eV": {"ωB97M-V": 10.45, "PBE0-D3(BJ)": 10.3, "r²SCAN-D4": 10.23, "B2GP-PLYP-D3(BJ)": 10.45}, "agreement": "They agree on its sign, and span 0.22 eV (2% of ωB97M-V's).", "of_which_eV": {"zero-point": -0.08, "spin–orbit": 0.0}, "dissociation_energy_of_NbCl5(C2H4)⁺_into_these_in_ωB97M-V_eV": 1.22}, {"dissociative ionisation": "e⁻ + NbCl5(C2H4) → NbCl5 + C2H4⁺ + 2 e⁻", "eV": {"ωB97M-V": 10.49, "PBE0-D3(BJ)": 10.47, "r²SCAN-D4": 10.39, "B2GP-PLYP-D3(BJ)": 10.58}, "agreement": "They agree on its sign, and span 0.19 eV (2% of ωB97M-V's).", "of_which_eV": {"zero-point": -0.15, "spin–orbit": 0.0}, "dissociation_energy_of_NbCl5(C2H4)⁺_into_these_in_ωB97M-V_eV": 1.26}, {"dissociative attachment": "e⁻ + NbCl5(C2H4) → NbCl5⁻ + C2H4", "eV": {"ωB97M-V": -3.16, "PBE0-D3(BJ)": -2.9, "r²SCAN-D4": -2.73, "B2GP-PLYP-D3(BJ)": -2.77}, "agreement": "They agree on its sign, and span 0.43 eV (14% of ωB97M-V's).", "of_which_eV": {"zero-point": -0.12, "spin–orbit": -0.01}, "dissociation_energy_of_NbCl5(C2H4)⁻_into_these_in_ωB97M-V_eV": 0.27}, {"ion pair": "e⁻ + NbCl5(C2H4) → NbCl5⁻ + C2H4⁺ + e⁻", "eV": {"ωB97M-V": 7.07, "PBE0-D3(BJ)": 7.31, "r²SCAN-D4": 7.44, "B2GP-PLYP-D3(BJ)": 7.51}, "agreement": "They agree on its sign, and span 0.44 eV (6% of ωB97M-V's).", "of_which_eV": {"zero-point": -0.18, "spin–orbit": -0.01}}]}], "notes": ["In ωB97M-V the lowest dissociative ionisation here is e⁻ + NbCl5(C2H4) → NbCl5⁺ + C2H4 + 2 e⁻, at 10.45 eV. Another is lower in B2GP-PLYP-D3(BJ).", "In ωB97M-V the lowest dissociative attachment here is e⁻ + NbCl5(C2H4) → NbCl5⁻ + C2H4, at -3.16 eV. It's the lowest in the other methods too."]}, "structures": [{"species": "NbCl5(C2H4)", "spin": "singlet", "in_ωB97X-D3(BJ)": {"parts": [{"part": "Nb", "count": 1, "Hirshfeld_charge_e": 0.73}, {"part": "Cl", "count": 4, "distances_Å": {"Nb–Cl": 2.312}, "Hirshfeld_charge_e": -0.18}, {"part": "Cl", "count": 1, "distances_Å": {"Nb–Cl": 2.23}, "Hirshfeld_charge_e": -0.1}, {"part": "C2H4", "count": 1, "distances_Å": {"Nb–C": [2.938, 2.938]}, "Hirshfeld_charge_e": 0.06}], "angles_degrees": {"C2H4–Nb–Cl": [78, 84, 85, 180], "Cl–Nb–Cl": [89, 96, 102, 156, 169]}, "zero_point_energy_eV": 1.674, "atoms_Å": "Nb 0.000 0.000 0.000; Cl 0.795 -2.105 -0.530; Cl -2.114 -0.702 -0.581; Cl 2.111 0.839 -0.368; Cl -0.795 2.169 0.087; Cl 0.003 -0.316 2.208; C -0.239 1.021 -2.745; C 0.226 -0.218 -2.922; H 0.431 1.867 -2.645; H -1.302 1.229 -2.731; H 1.289 -0.421 -2.972; H -0.444 -1.059 -3.057"}}, {"species": "NbCl5(C2H4)⁺", "spin": "doublet", "⟨S²⟩_in_ωB97M-V": 0.76, "starts_relaxed": {"by the learned potential": 20, "by DFT": 4}, "in_ωB97X-D3(BJ)": {"parts": [{"part": "Nb", "count": 1, "Hirshfeld_charge_e": 0.78, "Hirshfeld_spin": 0.01}, {"part": "Cl", "count": 3, "distances_Å": {"Nb–Cl": 2.209}, "Hirshfeld_charge_e": -0.01, "Hirshfeld_spin": 0.0}, {"part": "Cl", "count": 1, "distances_Å": {"Nb–Cl": 2.227}, "Hirshfeld_charge_e": -0.04, "Hirshfeld_spin": 0.0}, {"part": "Cl", "count": 1, "distances_Å": {"Nb–Cl": 2.642}, "Hirshfeld_charge_e": 0.03, "Hirshfeld_spin": 0.16}, {"part": "C2H4", "count": 1, "distances_Å": {"Nb–C": [3.831, 3.988]}, "Hirshfeld_charge_e": 0.28, "Hirshfeld_spin": 0.81}], "angles_degrees": {"C2H4–Nb–Cl": [36, 66, 69, 115, 147], "Cl–Nb–Cl": [79, 83, 85, 97, 98, 116, 118, 122, 176]}, "zero_point_energy_eV": 1.632, "atoms_Å": "Nb 0.000 0.000 0.000; Cl 0.393 -1.901 1.055; Cl -1.948 -0.597 -0.899; Cl 1.743 -0.025 -1.363; Cl -0.562 2.328 -1.114; Cl 0.104 1.331 1.769; C -1.268 2.132 -2.919; C -0.368 1.355 -3.733; H -1.341 3.186 -3.174; H -2.236 1.684 -2.716; H 0.487 1.822 -4.205; H -0.510 0.288 -3.846"}}, {"species": "NbCl5(C2H4)⁻", "spin": "doublet", "⟨S²⟩_in_ωB97M-V": 0.75, "starts_relaxed": {"by the learned potential": 20, "by DFT": 3}, "in_ωB97X-D3(BJ)": {"parts": [{"part": "Nb", "count": 1, "Hirshfeld_charge_e": 0.57, "Hirshfeld_spin": 0.77}, {"part": "Cl", "count": 2, "distances_Å": {"Nb–Cl": 2.358}, "Hirshfeld_charge_e": -0.27, "Hirshfeld_spin": 0.0}, {"part": "Cl", "count": 2, "distances_Å": {"Nb–Cl": 2.414}, "Hirshfeld_charge_e": -0.35, "Hirshfeld_spin": 0.07}, {"part": "Cl", "count": 1, "distances_Å": {"Nb–Cl": 2.323}, "Hirshfeld_charge_e": -0.29, "Hirshfeld_spin": 0.06}, {"part": "C2H4", "count": 1, "distances_Å": {"Nb–C": [2.773, 2.775]}, "Hirshfeld_charge_e": -0.04, "Hirshfeld_spin": 0.04}], "angles_degrees": {"C2H4–Nb–Cl": [79, 90, 180], "Cl–Nb–Cl": [90, 101, 158, 179]}, "zero_point_energy_eV": 1.646, "atoms_Å": "Nb 0.000 0.000 0.000; Cl -1.305 1.901 -0.494; Cl 0.237 -0.446 -2.361; Cl 2.131 0.921 0.059; Cl 0.472 -2.262 0.472; Cl -0.272 0.433 2.360; C -2.539 -0.948 0.588; C -2.400 -1.192 -0.721; H -2.247 -1.678 1.334; H -2.957 -0.017 0.949; H -2.698 -0.465 -1.467; H -1.990 -2.127 -1.082"}}], "run_times": ["ωB97X-D3(BJ) relaxations of a neutral species, with its vibrations, and its single points in four functionals and with spin–orbit coupling, and its ions at that structure, its Hartree–Fock orbitals and its dipole in small fields, in PySCF, 3 runs (6 to 12 atoms): 851 to 3,229 s each on 8 vCPUs (AMD EPYC, Intel Xeon).", "search over the ions' shapes, conformers and spins, with the learned potential OrbMol-v2, 4 runs (6 to 12 atoms): 20 to 67 s each on 4 vCPUs (AMD EPYC).", "ωB97X-D3(BJ) relaxations of a cation, with its vibrations, and its single points in four functionals and with spin–orbit coupling, in PySCF, 3 runs (6 to 12 atoms): 815 to 3,788 s each on 8 vCPUs (AMD EPYC, Intel Xeon).", "ωB97X-D3(BJ) relaxations of an anion, with its vibrations, and its single points in four functionals and with spin–orbit coupling, in PySCF, 3 runs (6 to 12 atoms): 1,328 to 6,847 s each on 8 vCPUs (AMD EPYC, Intel Xeon).", "ωB97X-D3(BJ) relaxations of an anion, with a single point in ωB97M-V, in PySCF (12 atoms): 398 s on 8 vCPUs (AMD EPYC).", "search over shapes, conformers and spins, with the learned potential OrbMol-v2 (11 atoms): 45 s on 4 vCPUs (AMD EPYC).", "ωB97X-D3(BJ) relaxations of a neutral species, with its vibrations, and its single points in four functionals and with spin–orbit coupling, and its ions at that structure, its Hartree–Fock orbitals and its dipole in small fields, in PySCF, 2 runs (1 to 6 atoms): 20 to 58 s each on 4 vCPUs (AMD EPYC).", "ωB97X-D3(BJ) relaxations of a cation, with its vibrations, and its single points in four functionals and with spin–orbit coupling, in PySCF, 2 runs (1 to 6 atoms): 14 to 63 s each on 4 vCPUs (AMD EPYC).", "ωB97X-D3(BJ) relaxations of an anion, with its vibrations, and its single points in four functionals and with spin–orbit coupling, in PySCF (1 atoms): 13 s on 4 vCPUs (AMD EPYC).", "ωB97X-D3(BJ) relaxations of an anion, in PySCF (6 atoms): 246 s on 4 vCPUs (Intel Xeon)."]}